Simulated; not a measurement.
{"formula": "V2CoPd9", "space_group": "P4/mmm", "property": "Bader charges", "method": {"name": "r²SCAN, with Bader's analysis of the density", "program": "our DFT code", "known_error": "In our tests on over 100 crystals, our DFT code's and VASP's mean charges of an element differed by 0.01 e in the median, and by about 0.3 e at most, in perchlorates, where our DFT code's match a calculation with all the electrons."}, "notes": ["Sites are numbered by element in the order of the structure's list, and are given only where an element's atoms differ by 0.05 e or more.", "A Bader charge is not an oxidation state: in a salt it's usually smaller, and in an alloy it also counts how the atoms share the space.", "Our own script averages the atoms' charges, and gives any maximum of the density on a bond between two like atoms of a non-metal or metalloid to those atoms.", "Electrons between the atoms, as in an electride, count as an atom's unless the density has a maximum there.", "The remaining notes are on the crystal's structure and ground state.", "r²SCAN puts the magnetic metals Cr, Fe and Co too low in energy beside many of their compounds, so one that has been made can seem unstable, most of all where that element is among its competing phases.", "r²SCAN can give a metal moments that are too large, or that the real one lacks, and can choose the wrong order."], "structure": {"cell": {"a": 3.857, "c": 11.671}, "sites": [["V", "2g", 0, 0, 0.3276], ["Co", "1a", 0, 0, 0], ["Pd", "1c", 0.5, 0.5, 0], ["Pd", "2e", 0, 0.5, 0.5], ["Pd", "2h", 0.5, 0.5, 0.3343], ["Pd", "4i", 0, 0.5, 0.1682]], "relaxed_in": "r²SCAN", "starting_structure": "a calculated one from the Alexandria database"}, "values": {"mean_charges_e": {"V": 1.29, "Co": 0.54, "Pd": -0.35}, "charges_of_unlike_sites_e": {"Pd1": -0.24, "Pd2": -0.4, "Pd3": -0.4, "Pd4": -0.32}, "mean_basin_volumes_Å3": {"V": 10.0, "Co": 11.4, "Pd": 15.8}}, "ground_state": {"method": "r²SCAN", "program": "our DFT code", "energy_above_hull_meV_per_atom": 23, "magnetic_order": "antiferromagnetic"}, "run_times": {"this_property": ["Our DFT code, r²SCAN single point with Bader charges (24 atoms, 243 k-points, spin-polarised): 98 s on 16 vCPUs (Intel Xeon)."]}}